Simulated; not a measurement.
{"formula": "Rb2CoPt2S4", "space_group": "C2/m", "property": "effective masses", "method": {"name": "r²SCAN+rVV10 without spin–orbit coupling or phonons, as the bare bands' conductivity masses, averaged over each edge's carriers at 300 K", "program": "The DFT code and BoltzTraP2 26.3.1"}, "notes": ["A carrier's mass is the harmonic mean over directions.", "The distance to the next band is the least at one k-point, among the states within 0.1 eV of the edge.", "The masses are averaged over magnetic domains.", "The moments are held in their order, which a real crystal may have lost at 300 K. Another order, even of nearly the same energy, can halve or double a heavy mass.", "Values are capped at 50 mₑ. A heavier mass is only rough, and the interpolation's noise can make it far too light.", "The remaining notes are on the crystal's structure and ground state.", "r²SCAN's large moments can open a gap in a chalcogenide or pnictide of Fe, Co or Ni that is really a metal, as FeSe is, though a real gap may also be over twice as wide.", "r²SCAN+rVV10 can choose the wrong magnetic order, or give one to a crystal that really has none."], "caution": "Some of these results are doubtful; see the notes after them.", "structure": {"cell": {"a": 6.449, "b": 13.319, "c": 5.778, "beta": 120.4}, "sites": [["Rb", "4g", 0, 0.3414, 0], ["Co", "2a", 0, 0, 0], ["Pt", "2c", 0, 0, 0.5], ["Pt", "2d", 0, 0.5, 0.5], ["S", "8j", 0.1742, 0.112, 0.332]], "relaxed_in": "r²SCAN+rVV10", "starting_structure": "a calculated one, made by putting other elements into a structure from the Materials Project or the Crystallography Open Database and relaxing it with the learned potential PET-OMat"}, "values": {"electron_mass_mₑ": 3.3, "electron_masses_by_direction_mₑ": {"along c": 1.2, "along b": 24, "normal to the bc plane": 30}, "electron_density_of_states_mass_mₑ": 6.7, "effective_density_of_conduction_states_at_300_K_per_cm3": 4.3e+20, "distance_to_the_next_conduction_band_of_its_spin_eV": 0.02, "hole_mass_mₑ": 6.0, "hole_masses_by_direction_mₑ": {"at 4° from c": 3.5, "at 4° from the normal to the bc plane": 4.8, "along b": "over 50"}, "hole_density_of_states_mass_mₑ": 7.0, "effective_density_of_valence_states_at_300_K_per_cm3": 4.7e+20, "distance_to_the_next_valence_band_of_its_spin_eV": 0.36}, "ground_state": {"method": "r²SCAN+rVV10", "program": "dft", "energy_above_hull_meV_per_atom": 25, "magnetic_order": "antiferromagnetic"}, "notes_on_the_results": {"notes": ["Holes: 3.50 mₑ at 4° from c, 4.83 at 4° from the normal to the bc plane and 150 along b, with a harmonic mean of 6.01. Their density-of-states mass, with all bands and valleys, is 7.02 mₑ. At the edge's own wavevector, the next band of its spin lies 0.55 eV lower. Among the states within 0.1 eV of the edge, that vertical distance falls to about 0.36 eV.", "The gap of these bands, 0.89 eV, is well under HSE06's, 2.01, but HSE06 can overstate the gaps of such compounds, so either may be the nearer.", "The magnetic cell is twice as large as the crystal's primitive cell. That folds the bands, so the next band can be the same one, brought from another wavevector.", "The remaining notes are on the crystal's structure and ground state.", "The crystal's relaxation began in space group Fmmm with 9 atoms in the primitive cell, and didn't keep that symmetry."], "on_the_method": {"known_error": "We have no test on magnets or on bands as narrow as its electrons' and holes', whose masses depend strongly on the functional, and whose real carriers often hop as small polarons."}}, "run_times": {"this_property": ["r²SCAN+rVV10 single point with band energies, 6 runs (18 atoms, 128 k-points, spin-polarised): from 44 s (bands at 71 k-points) to 2.3 min (bands at 299 k-points) on 16 vCPUs, summing to 7.8 min.", "BoltzTraP2, band interpolation and Boltzmann transport (18 atoms, 12 bands, 598 irreducible k-points): 9 s on 4 vCPUs (AMD EPYC).", "Together these used 2.1 vCPU-hours."]}}